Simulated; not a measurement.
{"formula": "Cs2AgBiCl6", "space_group": "Fm-3m", "property": "relaxed structure and ground state", "method": {"name": "PBE", "program": "VASP 6.6.1", "in_general": "The crystal is relaxed with density functional theory in VASP, a plane-wave PAW code, using PBE, a GGA functional, with spin. DFT starts from a learned potential's guess (PET-MAD or PET-OMat) where that lies near the starting structure, and from the starting structure too where the guess goes far. A few collinear magnetic orders are tried wherever a moment survives, and the relaxation keeps the starting symmetry unless such an order lowers it. All this is at 0 K, for perfectly ordered crystals, without zero-point energy, spin–orbit coupling, a Hubbard U or long-range dispersion forces. VASP gives the energies, forces and stresses, and our own optimiser moves the atoms and the cell, with the stress corrected for the finite cutoff.", "caveats": ["Spin–orbit coupling, which is left out, may narrow this gap. In our tests on 266 insulators with bismuth, pooled over methods from PBE and r²SCAN to hybrids and G₀W₀, it took 0.45 eV off the gap in the median, and up to 1.7."]}, "structure": {"cell": {"a": 10.947}, "sites": [["Cs", "8c", 0.25, 0.25, 0.25], ["Ag", "4a", 0, 0, 0], ["Bi", "4b", 0.5, 0.5, 0.5], ["Cl", "24e", 0.2504, 0, 0]], "relaxed_in": "PBE", "starting_structure": "a measured one from the Crystallography Open Database", "before_relaxation": {"space_group": "Fm-3m", "cell": {"a": 10.793}, "sites": [["Cs", "8c", 0.25, 0.25, 0.25], ["Ag", "4a", 0, 0, 0], ["Bi", "4b", 0.5, 0.5, 0.5], ["Cl", "24e", 0.2522, 0, 0]]}}, "values": {"volume_Å3_per_atom": 32.79, "density_g_per_cm3": 4.03, "formation_energy_eV_per_atom": -1.381, "band_gap_eV": 1.84, "least_direct_gap_eV": 2.77, "magnetic_order": "none"}, "measured": ["Measured at an unlisted temperature: a = 10.793 Å (Gao et al., RSC Advances, 2024; COD 7249637). The relaxed volume is 4.3% larger. In the measured cell, the relaxed fractional coordinates put every atom within 0.02 Å of its measured place."], "notes_on_the_results": {"notes": ["Relaxed Cs₂AgBiCl₆: space group Fm-3m, 10 atoms in the primitive cell, 32.79 Å³ per atom, 4.03 g/cm³", "Neighbours: Cs has 12 Cl at 3.87 Å [CsCl₁₂ cuboctahedron]. Ag has 6 Cl at 2.74 Å [AgCl₆ octahedron]. Bi has 6 Cl at 2.73 Å [BiCl₆ octahedron]. Cl has 1 Bi at 2.73 Å, 1 Ag at 2.74 Å (Bi–Cl–Ag 180°) and 4 Cs at 3.87 Å.", "Formation energy: −1.381 eV per atom, from bcc Cs (space group Im-3m), fcc Ag (space group Fm-3m), rhombohedral Bi (space group R-3m) and Cl₂ molecules.", "Magnetism: no moments survive from a start with parallel spins.", "Band gap (PBE): 1.84 eV, indirect, from X to L. The least direct gap is 2.77 eV, at a point near k = (0.75, 0.5, 0.25). Spin–orbit coupling, which is left out, may narrow this gap. In our tests on 266 insulators with bismuth, pooled over methods from PBE and r²SCAN to hybrids and G₀W₀, it took 0.45 eV off the gap in the median, and up to 1.7. Here k is in the reciprocal axes of the conventional cell."]}, "run_times": {"this_calculation": ["VASP, PBE single point, 2 runs (10 atoms): 28 s (16 k-points, spin-polarised, light settings) and 32 s (4×4×4 k-mesh) on 16 vCPUs.", "The learned potential PET-OMat, finite-difference Hessian to precondition DFT's relaxation (10 atoms): 9 s on 4 vCPUs (AMD EPYC).", "VASP, PBE relaxation (10 atoms, 16 k-points, 3 steps): 42 s on 16 vCPUs (AMD EPYC).", "VASP, PBE single point with band energies (10 atoms, 3×3×3 k-mesh, bands at 49 k-points): 91 s on 16 vCPUs (AMD EPYC).", "Together these used 52 vCPU-minutes."]}}